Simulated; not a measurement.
{"formula": "BaSrH2F6", "space_group": "C2/c", "property": "relaxed structure and formation energy", "method": {"name": "r²SCAN", "program": "dft", "known_error": "On oxides and halides in our tests, it missed measured formation enthalpies by 0.07 eV per atom and volumes by 1% on average. Its competing phases and elements may have used any of our builds. Put on one zero, their energies agreed within 0.13 meV per atom in nine of ten, but about one magnetic run in fifty ended in another state."}, "notes": ["A learned potential took the relaxation's first steps, and DFT finished it. No distortion of lower symmetry was looked for, except any that an order of spins or orbitals brings, so the crystal may be unstable against one.", "The hull is built from a list of measured and predicted phases of these elements, in the same method. Most of those were relaxed by a learned potential and then loosely by DFT, which in a few left the potential's cell as it was.", "The formation energy leaves out zero-point energy, which matters with so much hydrogen.", "A label such as F1 counts that element's sites, in the structure's order.", "The formation energy is relative to bcc Ba, fcc Sr (ferromagnetic in r²SCAN, unlike the real metal; the moments lower that metal by about 8 meV per Sr atom), H₂ molecules and F₂ molecules.", "Our list of phases has no other structure of this formula, so none was compared.", "The gap of a halide in r²SCAN is typically 25 to 35% too narrow, by our tests."], "values": {"formation_energy_eV_per_atom": -3.201, "energy_above_hull_meV_per_atom": 35, "cohesive_energy_eV_per_atom": 4.58, "band_gap_eV": 7.82, "gap_is_direct": true, "least_direct_gap_eV": 7.82, "density_g_per_cm3": 4.39, "volume_Å3_per_atom": 12.9, "magnetic_order": "none", "dimensions_of_bonding": 3, "is_polar": false, "nearest_neighbours_Å": {"H–F": 1.05, "Sr–F": 2.48, "Ba–F": 2.6}, "neighbours": {"Ba": "8 F at 2.60 to 2.83 Å [2 more F at 3.31 Å]", "Sr": "10 F at 2.48 to 2.80 Å", "H": "2 F at 1.05 and 1.22 Å (176° apart)", "F1": "1 H at 1.05 Å and 2 Sr at 2.61 and 2.80 Å (Sr–F–Sr 125°)", "F2": "2 Sr at 2.59 and 2.65 Å and 2 Ba at 2.60 and 2.83 Å", "F3": "1 H at 1.22 Å, 1 Sr at 2.48 Å and 2 Ba at 2.73 and 2.74 Å"}, "lowest_mixture_of_other_formulas": [{"formula": "BaHF3", "space_group": "P2_1/m", "share_of_atoms": 0.5, "formation_energy_eV_per_atom": -3.236, "structure_is_by_analogy": true}, {"formula": "Sr(HF2)2", "space_group": "Fddd", "share_of_atoms": 0.35, "formation_energy_eV_per_atom": -2.805, "structure_is_by_analogy": true}, {"formula": "SrF2", "space_group": "Fm-3m", "share_of_atoms": 0.15, "formation_energy_eV_per_atom": -4.24, "structure_is_from": "the Materials Project"}], "energy_above_that_mixture_meV_per_atom": 35}, "structure": {"cell": {"a": 8.638, "b": 9.296, "c": 7.62, "beta": 122.52}, "sites": [["Ba", "4e", 0, 0.1014, 0.25], ["Sr", "4e", 0, 0.6581, 0.25], ["H", "8f", 0.2146, 0.3554, 0.2574], ["F", "8f", 0.1234, 0.4344, 0.1548], ["F", "8f", 0.1422, 0.1208, 0.9921], ["F", "8f", 0.189, 0.2406, 0.6246]], "relaxed_in": "r²SCAN", "before_relaxation": {"source": "a calculated one from the Alexandria database", "space_group": "C2/c", "cell": {"a": 8.727, "b": 9.473, "c": 7.758, "beta": 122.44}, "sites": [["Ba", "4e", 0, 0.0993, 0.25], ["Sr", "4e", 0, 0.6599, 0.25], ["H", "8f", 0.2148, 0.357, 0.2593], ["F", "8f", 0.1267, 0.4391, 0.1582], ["F", "8f", 0.1393, 0.1217, 0.9896], ["F", "8f", 0.1933, 0.239, 0.6281]]}}, "notes_on_the_results": {"notes": ["Through its 8 F, Ba shares edges with 4 Ba and 5 Sr, and corners with 2 Sr. Through its 10 F, Sr shares edges with 5 Ba and 4 Sr, and corners with 2 Ba.", "No moments survive from a start with parallel spins.", "The band gap is direct, at Γ."]}, "run_times": {"relaxation_and_ground_state": ["The learned potential PET-MAD, first guess at the structure, which DFT may not use (20 atoms): 11 s on 4 vCPUs (AMD EPYC).", "r²SCAN single point (20 atoms, 36 k-points, spin-polarised): 29 s on 4 vCPUs (Intel Xeon).", "r²SCAN single point (20 atoms, 160 k-points): 12 s on 16 vCPUs (Intel Xeon).", "r²SCAN relaxation (20 atoms, 36 k-points, 7 steps): 14 s on 16 vCPUs (Intel Xeon).", "r²SCAN single point with band energies (20 atoms, 36 k-points, bands at 89 k-points): 19 s on 16 vCPUs (Intel Xeon).", "r²SCAN single point with band energies (20 atoms, 36 k-points, bands at 5 k-points): 12 s on 4 vCPUs (Intel Xeon).", "Together these used 15 vCPU-minutes."]}}